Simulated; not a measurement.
{"step": "CH3NH* → CH3* + NH*", "face": "CoSi(100)", "about": "Part of a network of reactions for the thermal atomic layer deposition of CoSi on itself. The slab was cut from the crystal at rev-vdW-DF2's lattice (a = 4.419 Å), and is 7.5 Å thick, with its lowest 50% of atoms held and Co and Si outermost. In rev-vdW-DF2 it had the lowest surface energy, by only 1 to 3%, of 29 endings of 6 low-index faces that aren't polar, each in its smallest cell, at chemical potentials midway between those of the film's equilibria with its two neighbouring solids. In rev-vdW-DF2's tests of this slab with Cl, CO and an adatom, a finer k-mesh than the energies' moved an energy of adsorption by up to 0.008 eV (0.5%), a wider cell (where the site was the same) by 0.005 eV (0.3%), and more held layers by 0.01 eV (0.7%), where the percentages are of those energies' mean size. The clean slab has no moment in rev-vdW-DF2, but r²SCAN+rVV10 has a magnetic state that is 20 meV an atom lower, which isn't used.", "method": "Plane-wave PAW DFT in our DFT code. rev-vdW-DF2 made the structures and vibrations, from starts that learned potentials proposed, and r²SCAN+rVV10, optB88-vdW and RPBE are single points on those structures. optB88-vdW is close kin to rev-vdW-DF2, so their agreement shows little, and RPBE has no dispersion, so it binds large fragments too weakly. A star marks what is adsorbed. Each fragment is alone in its cell on a clean face, where a film that grows is crowded and rough. Energies are electronic, with no zero-point energy unless they say so. The slab is Co48Si48, with its lowest 48 atoms held, in a cell of 1.17 nm² by 25 Å, with a dipole correction. Its k-mesh is 2×2 shifted for structures and 3×3 for energies, which are extrapolated from a Gaussian smearing of 0.2 eV. Each energy had a search for lower electronic states. rev-vdW-DF2's also tested for a magnet, and the other methods have spin only where it found one. Wavenumbers are with the slab held still, so by the reduced mass the stretch of a bond to one of its atoms is too low, by up to about half where that atom is much the lighter. Reactants and products are each at their lowest found, and apart, from runs that aren't among those timed here. Atoms count as bonded within 1.22 times the sum of their covalent radii plus 0.1 Å, and hollows of different stacking aren't told apart.", "search": "The learned potential PET-MAD began 18 scans and 40 guesses with the bonds half made, and refined the lowest, which it also tried at 24 other places. Another learned potential climbed from 32 copies of the lowest tops. DFT tried 3 of the lowest paths, and a lower one may exist. Moves between sites and conformers are taken to be faster than the step. One calculator jumped between all these structures, which is the likely cause of any warning on its trajectory's energy.", "known_errors": ["Against 15 barriers of small molecules on Ru, Rh, Ir and NiAl, derived from measurements (three are those of functionals that match molecular beams, one of them RPBE), the mean absolute error was 0.41 eV (46% of the mean size) in rev-vdW-DF2, 0.50 (55%) in r²SCAN+rVV10, 0.35 (39%) in optB88-vdW and 0.16 (18%) in RPBE. On average rev-vdW-DF2 put the 7 from the gas 0.56 eV (77%) too low, the 5 splittings on the surface 0.29 eV (31%) too low and the 3 recombinations 0.28 eV (22%) too high. In rev-vdW-DF2, 29 differences between them of over 0.2 eV (0.87 on average) were 58% off, and 86% had the right sign. So rev-vdW-DF2 missed our pass mark (0.2 eV and 25%, with differences under 50% off and 85% right in sign). RPBE met it. Trends between faces are barely tested. No measured case had a halogen, a precursor or a large ligand, or was on Mo or a silicide.", "A random 162 steps were searched again on PET-MAD alone, about three times as hard and from another seed. In rev-vdW-DF2 its top was over 0.1 eV lower (about 14% of a typical barrier) in 24, and that much higher in 11. Only 10 of the lower ones were converged saddles that lead to the products, and those were at most 0.5 eV lower.", "As a test of the program alone, VASP made r²SCAN+rVV10 single points on the same structures for 1099 steps of smaller fragments without spin. Its barriers differed from our DFT code's by a mean 0.004 eV (0.6% of their mean size), and by at most 0.03."], "outcome": "The top is a saddle that was converged on DFT's forces, with a negative curvature along its mode. DFT relaxations from its two sides gave the structures before and after it. Those could stop at 0.05 eV/Å, so either may be a shelf and no true minimum.", "top_above_the_reactants_eV": {"rev-vdW-DF2": 1.84, "r²SCAN+rVV10": 1.95, "optB88-vdW": 1.85, "RPBE": 1.94, "range": "0.11 eV, 6% of their mean size (0.11 eV without RPBE)"}, "reaction_energy_eV": {"rev-vdW-DF2": 0.17, "r²SCAN+rVV10": 0.09, "optB88-vdW": 0.15, "RPBE": 0.32, "range": "0.23 eV, 126% of their mean size (0.08 eV without RPBE)", "signs": "agree"}, "rates": {"about": "By transition-state theory, at kT/h over the highest in free energy of the top and the two sides, with no tunnelling, diffusion or count of equivalent paths. Where two fragments meet, a constant is per site, and is to be multiplied by both coverages. The adsorbate's atoms vibrate harmonically on a rigid slab, with imaginary modes and those under 50 cm⁻¹ raised to that, which understates the entropy of what is loosely bound.", "°C": [200, 300, 400], "forward": {"rev-vdW-DF2_zero_point_change_to_the_top_eV": -0.14, "rev-vdW-DF2_prefactor_over_the_top_at_300_°C_per_s": "9.9e+12", "log10_rate_constant_per_s": {"rev-vdW-DF2": [-5.2, -1.9, 0.4], "r²SCAN+rVV10": [-6.3, -2.9, -0.4], "optB88-vdW": [-5.3, -2.0, 0.3], "RPBE": [-6.3, -2.8, -0.4], "range": [1.1, 1.0, 0.8], "range_without_RPBE": [1.1, 1.0, 0.8]}}, "backward": {"rev-vdW-DF2_zero_point_change_to_the_top_eV": -0.02, "rev-vdW-DF2_prefactor_over_the_top_at_300_°C_per_s": "2.2e+13", "log10_rate_constant_per_s": {"rev-vdW-DF2": [-4.3, -1.2, 1.0], "r²SCAN+rVV10": [-6.3, -2.8, -0.3], "optB88-vdW": [-4.6, -1.4, 0.8], "RPBE": [-3.8, -0.8, 1.4], "range": [2.5, 2.0, 1.7], "range_without_RPBE": [2.0, 1.6, 1.3]}}}, "in_rev-vdW-DF2": {"apart": {"CH3NH*": "N to 1 Co and 1 Si", "CH3*": "C to 1 Co and 1 Si; H to 1 Co", "NH*": "N to 1 Co and 2 Si"}, "along_the_path": {"before": {"eV_against_the_top_on_the_structures_mesh": -1.84, "parting_C1–N5_Å": 1.48, "bonded": "N to 1 Co and 1 Si"}, "top": {"eV_against_the_top_on_the_structures_mesh": 0.0, "parting_C1–N5_Å": 2.01, "bonded": "C to 1 Co; N to 1 Co and 1 Si"}, "after": {"eV_against_the_top_on_the_structures_mesh": -1.24, "parting_C1–N5_Å": 2.75, "bonded": "C to 1 Co; N to 1 Co and 2 Si"}}, "at_the_top": {"bonds_to_the_slab_Å": {"C1–Co(s)": [2.15], "N5–Si(s)": [1.76], "N5–Co(s)": [1.88]}, "own_bonds_Å": {"C1–H2": 1.09, "C1–H3": 1.11, "C1–H4": 1.09, "N5–H6": 1.02}, "bader_charge_e": -0.9, "bader_charges_e": {"C1": -0.08, "H2": 0.05, "H3": 0.05, "H4": 0.03, "N5": -1.34, "H6": 0.39}, "work_function_eV": {"clean": 4.79, "with_it": 4.39}, "d_band_centre_of_the_bonded_atoms_when_clean_eV": -1.05, "largest_move_of_a_slab_atom_Å": 0.25, "wavenumbers_cm-1": "582i 106 145 239 301 386 488 568 682 827 980 1124 1362 1383 2886 3047 3118 3414", "structure_Å": "C1 0.00 0.00 2.22; H2 1.02 -0.26 2.52; H3 -0.06 1.04 1.85; H4 -0.75 -0.19 2.99; N5 -0.31 -1.77 1.31; H6 -1.00 -2.14 1.97; Co(s) -0.49 -0.30 0.15; Si(s) 0.63 -2.60 0.07"}}, "run_times": ["a search for a fragment's poses with the learned potential PET-MAD (102 atoms): 308 s on 16 vCPUs (AMD EPYC).", "a search for a step's saddles with the learned potential PET-MAD (102 atoms): 2,823 s on 16 vCPUs (AMD EPYC).", "rev-vdW-DF2 search for a saddle and its ends in our DFT code, with the learned potential PET-MAD choosing the steps, 2 runs (102 atoms): 848 to 1,115 s each on 16 vCPUs (AMD EPYC).", "rev-vdW-DF2 relaxation of a slab in our DFT code (96 atoms): 26 s on 16 vCPUs (AMD EPYC).", "rev-vdW-DF2 single point on a slab in our DFT code, with a search for lower electronic states, 3 runs (96 to 102 atoms): 18 to 684 s each on 16 vCPUs (AMD EPYC).", "r²SCAN+rVV10 single point on a slab in our DFT code, with a search for lower electronic states, 2 runs (96 to 102 atoms): 173 to 241 s each on 16 vCPUs (AMD EPYC).", "optB88-vdW single point on a slab in our DFT code, with a search for lower electronic states, 2 runs (96 to 102 atoms): 42 to 84 s each on 16 vCPUs (AMD EPYC).", "RPBE single point on a slab in our DFT code, with a search for lower electronic states, 2 runs (96 to 102 atoms): 36 to 77 s each on 16 vCPUs (AMD EPYC).", "searches for saddles and their ends with a learned potential, and not DFT (102 atoms): 28 s on one shared H100.", "rev-vdW-DF2 force constants of an adsorbate by finite differences in our DFT code (102 atoms): 912 s on 16 vCPUs (AMD EPYC)."]}